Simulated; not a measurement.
{"formula": "NiInSn3", "space_group": "C2/m", "property": "Bader charges", "method": {"name": "r²SCAN, with Bader's analysis of the density", "program": "our DFT code", "known_error": "In our tests on over 100 crystals, our DFT code's and VASP's mean charges of an element differed by 0.01 e in the median, and by about 0.3 e at most, in perchlorates, where our DFT code's match a calculation with all the electrons."}, "notes": ["Sites are numbered by element in the order of the structure's list, and are given only where an element's atoms differ by 0.05 e or more.", "A Bader charge is not an oxidation state: in a salt it's usually smaller, and in an alloy it also counts how the atoms share the space.", "Our own script averages the atoms' charges, and gives any maximum of the density on a bond between two like atoms of a non-metal or metalloid to those atoms.", "Electrons between the atoms, as in an electride, count as an atom's unless the density has a maximum there.", "The values leave out spin–orbit coupling.", "The remaining notes are on the crystal's structure and ground state.", "r²SCAN puts grey tin, the reference for Sn, about 0.1 eV per atom too far below white tin, the metal (against the real difference in Mehl et al., arXiv:2010.07168). So a metal's formation energy can be about 0.1 eV too high for each Sn atom, as our fit to measured intermetallics also finds, with a wide scatter. That changes its energy above the hull only where elemental Sn is a competing phase."], "values": {"mean_charges_e": {"Ni": -0.59, "In": 0.26, "Sn": 0.11}, "charges_of_unlike_sites_e": {"Sn1": 0.15, "Sn2": 0.09}, "mean_basin_volumes_Å3": {"Ni": 15.4, "In": 22.9, "Sn": 25.3}}, "structure": {"cell": {"a": 10.623, "b": 8.33, "c": 6.525, "beta": 127.7}, "sites": [["Ni", "4i", 0.2426, 0, 0.3742], ["In", "4i", 0.452, 0, 0.2352], ["Sn", "4i", 0.0577, 0, 0.8341], ["Sn", "8j", 0.2379, 0.3014, 0.2667]], "relaxed_in": "r²SCAN", "starting_structure": "a calculated one from the Alexandria database"}, "ground_state": {"method": "r²SCAN", "program": "our DFT code", "energy_above_hull_meV_per_atom": 138, "magnetic_order": "none"}, "run_times": {"this_property": ["Our DFT code, r²SCAN single point with Bader charges (10 atoms, 360 k-points): 26 s on 16 vCPUs (Intel Xeon)."]}}